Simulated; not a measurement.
{"subject": "Diffusion of one Al adatom on W(110), with half a layer of O in threefold hollows (2×1)", "series": ["Adatoms on W(110), with half a layer of O in threefold hollows (2×1), in which the adatom changes"], "substrate": "The cell has W₆₄O₈ and one adatom, in 10.95 × 10.95 Å at 109°, and is 23.4 Å high. The slab was cut from the bulk crystal, with 4 atomic layers. The lowest 2 are held at the bulk's places. Its lattice constants are r²SCAN+rVV10's. The clean slab was relaxed in each semilocal method, also from one random shake, which found nothing lower by over 0.02 eV.", "method": {"r²SCAN+rVV10": "Plane-wave PAW in the DFT code, with a cutoff of 570 eV (the middle of a smooth one), 3 × 3 k-points centred on Γ, Gaussian smearing of 0.15 eV extrapolated to zero, and a dipole correction. Spin is collinear, with a free moment. Each site and saddle is converged to 0.03 eV/Å on DFT's own forces, and each saddle's DFT curvature along its path is negative or nearly zero, unless a doubt says otherwise. Forces had an SCF tolerance of 1e-6 eV an atom, which is looser than the default. Each energy had the default, and the program's search for lower electronic states.", "rev-vdW-DF2": "Converged in the same way in the same cell, with a cutoff of 510 eV. Its points began at r²SCAN+rVV10's, and it had no search of its own for other sites or paths.", "RPBE": "Converged in the same way in the same cell, with a cutoff of 510 eV. Its points began at r²SCAN+rVV10's, and it had no search of its own for other sites or paths.", "search": "The learned potential PET-MAD-S v1.6.0, corrected to this case's 32 r²SCAN+rVV10 points, proposed the structures. From 17 unlike places it found 2 sites and traced 8 paths between sites. Exchange with the surface's atoms isn't covered. Every energy here is DFT's, but which sites a saddle joins, and the stability of each point in other directions, rest on that corrected potential.", "left_out": "The energies have no zero-point or thermal part, and no spin–orbit coupling. The cell is neutral, and the surface has no defects but those named."}, "known_errors": ["Against 87 measured barriers on flat faces, mostly of metals, r²SCAN+rVV10's median error is 26% (0.08 eV), more often too high than too low, which misses our mark of 20%. Between cases that share an adatom or a substrate and differ by over 0.1 eV, it has the right order in 169 of 186 pairs, with a mean error of 47% of the mean difference. The measurements have errors too, and those of different laboratories sometimes differ severalfold. Only 9 of them aren't on metals (Ge(001), Si(001), TiO2(110), graphene), and there the median error is 31% (0.09 eV), or 26% in PBEsol.", "Against 26 measured adsorption energies of metal atoms, nearly all on metals, r²SCAN+rVV10's median error is 26% (0.53 eV; always guessing the measured median gives 15%), and it binds too strongly in 21. That misses our mark of 10%.", "A harder search from other starts, begun on another potential, was made for 19 random cases of this sort (4 slower ones, on the less symmetric faces above all, had not ended, and may do worse). It changed 1 of 18 barriers by over 0.03 eV (+0.12 eV), and 3 more had a value in only one of the searches. Rearranged structures are only met by chance, and it met one over 0.1 eV below the usual search's lowest in 4 of those cases. In one its lowest site was 0.1 eV (3%) lower.", "Thicker or wider slabs of this sort weren't tried with an adatom."], "meanings": "An adsorption energy is from the clean slab and the free atom, and is negative where the atom binds. A barrier for hopping is the highest saddle on the lowest route that was found from the adatom's lowest site to a copy of it, less that site's energy. A structure counts as rearranged, and not as a site, if an atom of the slab has left its place, or if the adatom lies over 2 Å below where it would touch the slab from above (by covalent radii).", "doubts": ["Some of these results are doubtful; see the notes after them."], "energies_eV": {"barrier for hopping, in the easiest direction": {"r²SCAN+rVV10": 0.479, "rev-vdW-DF2": 0.314, "RPBE": 0.353}, "barrier for hopping, in any other direction": {"r²SCAN+rVV10": 0.587, "rev-vdW-DF2": 0.437, "RPBE": 0.437}, "adsorption energy": {"r²SCAN+rVV10": -3.346, "rev-vdW-DF2": -3.161, "RPBE": -2.678}}, "agreement_between_methods": ["The barrier for hopping spans 0.165 eV among these 3 methods, or 43% of their mean size.", "The adsorption energy spans 0.668 eV among these 3 methods, or 22% of their mean size.", "They agree on the sign of each energy that more than one of them gives."], "rates_per_second": {"about": "At 25, 100, 250 and 400 °C, for crossing one copy of that saddle from the site that its barrier counts from, by transition-state theory with no tunnelling or recrossing. Every method takes r²SCAN+rVV10's prefactors, which treat the adatom alone, on a held slab, as a quantum harmonic oscillator. The prefactors haven't been checked against measurements, and an error of 0.1 eV in a barrier changes a rate 49-fold at 25 °C and 5.6-fold at 400 °C.", "hopping, in the easiest direction": {"prefactor": "9.0e12, 8.8e12, 8.7e12, 8.6e12 (from vibrations of 4.5, 6.0 and 9.2 THz at the site, and 3.1 and 9.2 THz across the saddle)", "r²SCAN+rVV10": "7.2e4, 3.0e6, 2.1e8, 2.2e9", "rev-vdW-DF2": "4.4e7, 5.1e8, 8.2e9, 3.8e10", "RPBE": "9.7e6, 1.5e8, 3.5e9, 2.0e10", "fastest_over_slowest": "6.2e2, 1.7e2, 39, 17"}, "hopping, in any other direction": {"prefactor": "1.3e13, 1.2e13, 1.2e13, 1.2e13 (from vibrations of 4.5, 6.0 and 9.2 THz at the site, and 3.7 and 5.8 THz across the saddle)", "r²SCAN+rVV10": "1.5e3, 1.5e5, 2.7e7, 4.8e8", "rev-vdW-DF2": "5.2e5, 1.5e7, 7.4e8, 6.3e9", "RPBE": "5.2e5, 1.5e7, 7.4e8, 6.3e9", "fastest_over_slowest": "3.4e2, 1.1e2, 28, 13"}}, "routes_in_r²SCAN+rVV10": {"barrier for hopping, in the easiest direction": "On the corrected potential the route has 3 moves, of 3.0, 2.7 and 3.0 Å, and advances by (-0.9, 2.6) Å.", "barrier for hopping, in any other direction": "On the corrected potential the route has 2 moves, of 3.0 and 2.5 Å, and advances by (-5.5, 0.0) Å."}, "sites_and_saddles_in_r²SCAN+rVV10": {"lowest site": {"nearest_neighbours_A": "1 O at 1.90, 1 W at 2.72, 1 W at 2.75, 1 W at 2.79", "height_over_the_clean_slab's_outermost_atom_A": 1.01, "most_displaced_atom_of_the_slab": "O, by 0.28 Å", "adatom's_Bader_charge_e": 0.98, "adatom's_Hirshfeld_moment_muB": 0.0, "change_in_the_work_function_eV": -0.25, "atoms_around_the_adatom_A": "Al 0.00 0.00 0.00; O -1.62 -0.57 -0.81; W -0.42 -1.55 -2.20; W 1.28 1.17 -2.14; W -1.35 1.09 -2.19; W 2.20 -1.38 -2.15; O -0.92 -3.20 -1.02; O -2.72 2.03 -1.00; O 2.78 2.03 -0.99; O 3.69 -0.58 -0.99; W -3.24 -1.35 -2.19"}, "saddle of the hop in the easiest direction": {"energy_over_the_lowest_site_eV": 0.479, "nearest_neighbours_A": "1 O at 1.88, 1 O at 2.39, 1 W at 2.82", "height_over_the_clean_slab's_outermost_atom_A": 1.56, "most_displaced_atom_of_the_slab": "O, by 0.16 Å", "adatom's_Bader_charge_e": 0.93, "adatom's_Hirshfeld_moment_muB": 0.0, "change_in_the_work_function_eV": -0.15, "adatom's_rough_share_of_the_motion_along_the_path": 0.91, "atoms_around_the_adatom_A": "Al 0.00 0.00 0.00; O -0.38 -1.19 -1.41; O -1.26 1.37 -1.49; W 0.10 0.50 -2.77; W 1.02 -2.09 -2.69; W -1.84 -1.97 -2.77; W 2.72 0.58 -2.73; W -2.73 0.60 -2.76; O 0.52 -3.75 -1.56; W -0.81 3.06 -2.70"}, "saddle of the hop in another direction": {"energy_over_the_lowest_site_eV": 0.587, "nearest_neighbours_A": "1 O at 2.39, 1 W at 2.69, 1 W at 2.81", "height_over_the_clean_slab's_outermost_atom_A": 1.16, "most_displaced_atom_of_the_slab": "O, by 0.11 Å", "adatom's_Bader_charge_e": 0.76, "adatom's_Hirshfeld_moment_muB": 0.0, "change_in_the_work_function_eV": -0.2, "adatom's_rough_share_of_the_motion_along_the_path": 0.9, "atoms_around_the_adatom_A": "Al 0.00 0.00 0.00; O 2.13 -0.27 -1.06; W 0.64 -1.10 -2.37; W -0.26 1.51 -2.35; O 1.26 2.33 -1.13; W -1.96 -1.22 -2.29; O -3.37 -0.28 -1.14; W 2.59 1.37 -2.30; W -2.87 1.37 -2.28; O -2.48 -2.88 -1.16"}, "other site 1": {"energy_over_the_lowest_site_eV": 0.058, "nearest_neighbours_A": "1 O at 1.85, 1 O at 1.88, 1 W at 2.73, 1 W at 2.88, 1 W at 2.95", "height_over_the_clean_slab's_outermost_atom_A": 1.1, "most_displaced_atom_of_the_slab": "O, by 0.25 Å", "adatom's_Bader_charge_e": 1.34, "adatom's_Hirshfeld_moment_muB": 0.52, "cell's_moment_muB": 0.73, "change_in_the_work_function_eV": -0.32, "atoms_around_the_adatom_A": "Al 0.00 0.00 0.00; O 1.33 -0.91 -0.92; O 0.43 1.59 -0.90; W -1.17 0.83 -2.32; W -0.26 -1.74 -2.28; W 1.73 0.74 -2.28; W 2.63 -1.85 -2.22; W 0.78 3.28 -2.24; W -2.87 -1.88 -2.25"}}, "clean_surface": {"work_function_eV": {"r²SCAN+rVV10": 5.13, "rev-vdW-DF2": 5.33, "RPBE": 5.0}, "top_layer's_d_band_centre_from_the_Fermi_level_eV": {"r²SCAN+rVV10": {"W": -0.15}}}, "free_atom": {"moment_muB": {"r²SCAN+rVV10": 1.0, "rev-vdW-DF2": 1.0, "RPBE": 1.0}}, "notes_on_the_results": {"doubts": ["On the corrected potential, an endless route that avoids the lowest site has its top above that site by only 0.38 eV in r²SCAN+rVV10. So diffusion over long distances may need less than the barrier here, which includes leaving that site."]}, "run_times": ["r²SCAN+rVV10 relaxation of a clean slab (72 atoms): 1,171 s on 16 vCPUs (AMD EPYC).", "search for sites and paths on the learned potential PET-MAD-S v1.6.0 (73 atoms): 157 s on 8 vCPUs (AMD EPYC).", "r²SCAN+rVV10 single points that steer the search in the DFT code, 6 runs (73 atoms): 11 to 24 s each on one H100.", "search for sites and paths on the learned potential PET-MAD-S v1.6.0, corrected to the DFT points so far, 3 runs (73 atoms): 178 to 374 s each on 8 vCPUs (AMD EPYC, Intel Xeon).", "r²SCAN+rVV10 points that settle a minimum, and its search for lower states, in the DFT code, 2 runs (73 atoms): 61 to 104 s each on one H100.", "r²SCAN+rVV10 points that settle a saddle, and its search for lower states, in the DFT code, 3 runs (73 atoms): 63 to 86 s each on one H100.", "r²SCAN+rVV10 single point of a clean slab, with the search for lower states, in the DFT code (72 atoms): 992 s on 16 vCPUs (AMD EPYC).", "r²SCAN+rVV10 states of a free atom in the DFT code (1 atoms): 332 s on 8 vCPUs (AMD EPYC).", "r²SCAN+rVV10 single points for the adatom's vibrations in the DFT code, 3 runs (73 atoms): 27 to 29 s each on one H100.", "rev-vdW-DF2 relaxation of a clean slab, 2 runs (72 atoms): 103 to 569 s each on 16 vCPUs (AMD EPYC, Intel Xeon).", "rev-vdW-DF2 single point of a clean slab, with the search for lower states, in the DFT code (72 atoms): 304 s on 16 vCPUs (AMD EPYC).", "rev-vdW-DF2 states of a free atom in the DFT code (1 atoms): 164 s on 8 vCPUs (AMD EPYC).", "rev-vdW-DF2 points that settle a minimum, and its search for lower states, in the DFT code, 2 runs (73 atoms): 38 to 46 s each on one H100.", "rev-vdW-DF2 points that settle a saddle, and its search for lower states, in the DFT code, 3 runs (73 atoms): 44 to 79 s each on one H100.", "RPBE relaxation of a clean slab, 2 runs (72 atoms): 90 to 520 s each on 16 vCPUs (AMD EPYC, Intel Xeon).", "RPBE single point of a clean slab, with the search for lower states, in the DFT code (72 atoms): 565 s on 16 vCPUs (AMD EPYC).", "RPBE states of a free atom in the DFT code (1 atoms): 42 s on 8 vCPUs (AMD EPYC).", "RPBE points that settle a minimum, and its search for lower states, in the DFT code, 2 runs (73 atoms): 43 to 77 s each on one H100.", "RPBE points that settle a saddle, and its search for lower states, in the DFT code, 3 runs (73 atoms): 46 to 66 s each on one H100."]}